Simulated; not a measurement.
{"film": "hydrogenated amorphous carbon (a-C:H) with 36% H", "guest": "Cu", "charge": "0", "method": "Plane-wave PAW DFT in our DFT code, at Γ, in fixed periodic cells with one added atom of the guest. Many starts were proposed by a learned potential, and r²SCAN found every structure here, with a cutoff of 330 eV, coarse grids and a held total spin. Energies are single points at those structures, with a free spin and the program's search for lower electronic states, in r²SCAN, r²SCAN+rVV10 and PBEsol at 570 eV, and in HSE06 and DD-PBE0 at 510 eV. (The cutoffs are smooth, and the program's warnings quote their upper ends, 10% higher.) Another method may prefer another site, spin or path than r²SCAN's. DD-PBE0 is PBE0 with 1/ε∞ of exact exchange, here 0.27. A full shell with a wide gap was tested for a magnetic state only in r²SCAN. There is no spin–orbit coupling, and no thermal or zero-point term. A cell's highest filled and lowest empty Kohn–Sham levels are given where they lie at the guest, shifted for its images, which can put them outside the gap.", "cells": "The film is modelled by 5 periodic cells, with no surface, which were chosen from 12 for a low energy and a wide gap. Each was built from chosen groups, with no dangling bond, by Wooten, Winer and Weaire's bond switching on our own rough springs, at a chosen 1.75 g/cm³, so its chemistry is assumed, and a deposited film has more defects. The learned potential PET-MAD-S 1.6 then relaxed each, with or without a brief anneal, and kept whichever of 20 or more local disturbances lowered it, and r²SCAN+rVV10 relaxed it to zero stress. This record uses 2 of them.", "check_against_measurements": "This film and charge haven't been checked. In the method's main check, which it missed, singly charged ions' barriers in SiO₂ and As₂Se₃ were about a quarter too low. Six looser comparisons were from 56% too low to 31% too high, and four disputed or doubtful measurements were missed by factors of 2 to 9.", "known_errors": "Cells' barriers scatter by a median 21% of their mean. A missed chain leaves a barrier too high, and a missed site too low. Searched twice as hard from another seed, 11 barriers under 2.8 eV moved by a mean of 7% (37% at worst). Higher ones are usually too high: 11 moved by a mean of 12% (39% at worst), mostly downwards. The RPA, at r²SCAN's structures, differed from 113 full shells' barriers by a mean of 4%, and VASP's r²SCAN from 14 barriers by 1%. In cells four times as large, 9 barriers at charge +1 moved by a mean of 1.4%, and 3 other saddles weren't found again. Real films have rarer and deeper traps, and other defects, than a few small cells do.", "film_alone": {"atoms_in_a_cell": {"C": 96, "H": 54}, "density_g_per_cm3": 1.75, "r²SCAN_permittivity_at_Γ_as_a_median_of_three_cells": {"static": 3.82, "optical": 3.73}, "gap_at_Γ_eV": {"r²SCAN": 2.42, "r²SCAN+rVV10": 2.41, "PBEsol": 2.22, "HSE06": 3.15, "DD-PBE0": 4.03}}, "definitions": "A cell's barrier is the highest top on the lowest chain of hops found that takes the guest from its lowest site to a site at least 10 Å away, and counts from the lowest site. The search, in r²SCAN, pulled the guest from the low sites in many directions, ran elastic bands between some of them, converged the saddles that mattered, and relaxed to both sides of each. The other methods were run only at the first site and r²SCAN's one or two highest tops, so they can miss their own highest. It's that atom's own barrier, with no field and no other defect. The charge is the whole cell's, and the barrier has no correction for its images. The film's strain energy is that of its atoms as they stand, with the guest taken away, over the untouched film. Its lasting change compares the last site with the first, each emptied and relaxed. Two of the film's atoms count as bonded up to 0.33 Å over their covalent radii's sum, unless both are Si, Ge, B or P and they share two or more N, O or C neighbours. A bond is listed as broken or made only if their distance also changes by over 0.5 Å, and a metal's contacts with metals, Si or Ge aren't listed.", "this_charge's_mean_energy_over_the_stablest_at_mid-gap_eV": {"r²SCAN": 0.0, "HSE06": 0.0}, "mean_barrier_eV": {"r²SCAN": 1.9, "r²SCAN+rVV10": 1.92, "PBEsol": 2.01, "HSE06": 1.61, "DD-PBE0": 1.6}, "methods_spread_percent_of_r²SCAN's": 22, "methods_agree_on_the_cells'_order": true, "rates": {"about": "log₁₀ of the rate a second of such a move, from each method's mean barrier, with an assumed prefactor of 10¹³ a second, no field, and the film and the charge unchanged. An error of 0.2 eV is 1.5 powers of ten at 400 °C.", "100 °C": {"r²SCAN": -12.7, "r²SCAN+rVV10": -12.9, "PBEsol": -14.1, "HSE06": -8.7, "DD-PBE0": -8.6, "r²SCAN's_slowest_and_fastest_cells": [-15.2, -10.1]}, "400 °C": {"r²SCAN": -1.2, "r²SCAN+rVV10": -1.4, "PBEsol": -2.0, "HSE06": 0.9, "DD-PBE0": 1.0, "r²SCAN's_slowest_and_fastest_cells": [-2.6, 0.2]}}, "by_cell": {"cell 1": {"search": "134 pulls and 9 bands met 45 sites and 11 converged saddles, in 5,037 force calls, of which the last 3,687 gained little or nothing.", "barrier_eV": {"r²SCAN": 1.71, "r²SCAN+rVV10": 1.7, "PBEsol": 1.79, "HSE06": 1.44, "DD-PBE0": 1.42}, "r²SCAN": {"lowest_site": {"film's_bonds_changed": {"broken": {"C–H": 1}, "made": {"C–H": 1}}, "neighbours_Å": "C 1.97, C 2.00, C 2.06, C 2.06", "guest's_Bader_charge_e": 0.44, "cell's_moment_μB": 1.0, "guest's_Hirshfeld_moment_μB": 0.29, "highest_filled_level": {"over_the_film's_valence_edge_eV": 1.38, "share_on_the_guest": 0.26}, "lowest_empty_level": {"over_the_film's_valence_edge_eV": 2.22, "share_on_the_guest": 0.21}, "film's_strain_energy_eV": -0.47, "atoms_within_3.6_Å_of_the_guest_xyz": "C 0.24 -1.81 0.75; C 0.41 0.42 -1.92; C 1.06 -0.79 -1.57; C -0.62 -1.10 1.62; H -1.69 -1.15 1.37; H 1.25 -1.97 1.10; H 0.99 1.33 -1.99; H 0.86 2.44 0.45; C -0.18 -2.71 -0.46; C 0.21 -2.01 -1.88; H -1.69 2.45 0.19; C -0.73 0.18 -2.92; C 2.55 -0.95 -1.39; H 2.76 -1.40 -0.43; C -0.35 -0.81 3.06; C -2.74 -0.24 -1.70; C -0.96 -1.39 -2.79; C -2.22 -1.47 -1.97; H 3.02 0.04 -1.36; C -2.07 0.73 -2.53; H -2.28 0.63 2.38; H 0.36 2.84 2.09; H -0.06 1.33 3.29; C 0.72 3.28 1.16; C -1.60 -3.17 -0.43"}, "highest_top": {"distance_from_the_lowest_site_Å": 6.6, "film's_bonds_changed_since_then": "none", "neighbours_Å": "H 2.00, H 2.16, H 2.20", "guest's_Bader_charge_e": 0.16, "cell's_moment_μB": 1.0, "guest's_Hirshfeld_moment_μB": 0.47, "highest_filled_level": {"over_the_film's_valence_edge_eV": 1.03, "share_on_the_guest": 0.39}, "lowest_empty_level": {"over_the_film's_valence_edge_eV": 1.9, "share_on_the_guest": 0.37}, "film's_strain_energy_eV": -1.04, "atoms_within_3.6_Å_of_the_guest_xyz": "H -0.93 0.53 -1.69; H 1.54 0.66 1.36; H -0.19 -2.18 0.20; H -1.00 -1.26 1.67; H 0.33 2.33 0.37; C -0.46 -0.76 2.47; C -1.40 -0.23 -2.38; C -0.74 -1.55 -2.23; C 2.00 0.01 2.12; C 0.98 -0.97 2.79; H 3.03 -0.69 0.39; H -0.79 2.54 1.71; H -2.43 -0.27 -2.04; C -0.51 -3.16 -0.19; C 0.04 3.01 1.19; H 0.45 2.47 -2.05; H 1.84 -2.36 -1.28; H 2.87 1.66 -0.65; C -1.22 -2.88 -1.53; C 0.33 -1.79 -2.99; C -1.08 0.03 3.35; C 3.11 -0.79 1.47; H 2.81 -1.13 -1.85"}, "hops": [{"top_eV": 1.45, "neighbours_at_the_top_Å": "C 2.14", "next_site_eV": 0.99, "neighbours_there_Å": "C 1.99, C 2.10, C 2.10", "guest_moves_Å": 3.8, "film's_largest_move_Å": 0.8}, {"top_eV": 1.71, "neighbours_at_the_top_Å": "H 2.00, H 2.16, H 2.20", "next_site_eV": 1.08, "neighbours_there_Å": "C 2.08, C 2.09, H 2.12", "guest_moves_Å": 6.2, "film's_largest_move_Å": 0.9, "lesser_sites_passed": 2}, {"top_eV": 1.38, "neighbours_at_the_top_Å": "H 1.93, C 2.06, C 2.11, H 2.20, C 2.51", "next_site_eV": 0.0, "neighbours_there_Å": "C 1.97, C 2.00, C 2.06, C 2.06", "guest_moves_Å": 4.0, "film's_largest_move_Å": 0.2, "lesser_sites_passed": 1}], "film's_bonds_changed_at_the_end": "none", "lasting_change_in_the_film_eV": 0.0}}, "cell 2": {"search": "193 pulls and 11 bands met 64 sites and 17 converged saddles, in 8,450 force calls, of which the last 3,652 gained little or nothing.", "barrier_eV": {"r²SCAN": 2.09, "r²SCAN+rVV10": 2.13, "PBEsol": 2.23, "HSE06": 1.78, "DD-PBE0": 1.77}, "r²SCAN": {"lowest_site": {"film's_bonds_changed": "none", "neighbours_Å": "H 2.04, C 2.06, C 2.07, C 2.10, C 2.16, C 2.45", "guest's_Bader_charge_e": 0.54, "cell's_moment_μB": 1.0, "guest's_Hirshfeld_moment_μB": 0.11, "film's_strain_energy_eV": 0.56, "atoms_within_3.6_Å_of_the_guest_xyz": "H -1.16 -0.70 1.53; C 0.94 -1.74 0.59; C 0.63 1.94 -0.35; C 0.52 1.24 -1.61; C -0.21 -2.15 -0.12; C 2.26 -0.25 -0.90; H -2.44 -0.51 -0.61; C 1.53 0.28 -2.06; C 2.61 0.66 0.04; C 2.14 -1.77 -0.39; C -1.38 -1.71 1.92; C 0.22 -2.54 -1.45; C 2.07 2.07 0.18; C -1.36 -2.65 0.74; H -1.10 -0.28 -2.89; C -0.33 3.15 -0.23; C -0.48 1.76 -2.59; C 1.10 -2.19 2.03; H -0.22 2.68 1.82; C -1.71 2.71 -0.69; C 3.04 0.22 1.29; C 1.56 -2.52 -1.56; C -1.78 2.18 -1.91; C -2.99 -1.43 -0.79; C -0.21 -2.03 2.87; H -3.26 0.19 1.38; H -0.46 -2.70 -2.27"}, "highest_top": {"distance_from_the_lowest_site_Å": 8.0, "film's_bonds_changed_since_then": "none", "neighbours_Å": "H 1.87, H 1.89, H 2.05, H 2.18", "guest's_Bader_charge_e": 0.11, "cell's_moment_μB": 1.0, "guest's_Hirshfeld_moment_μB": 0.45, "highest_filled_level": {"over_the_film's_valence_edge_eV": 0.84, "share_on_the_guest": 0.34}, "lowest_empty_level": {"over_the_film's_valence_edge_eV": 1.64, "share_on_the_guest": 0.33}, "film's_strain_energy_eV": 0.07, "atoms_within_3.6_Å_of_the_guest_xyz": "H 0.04 -1.75 0.67; H 0.54 1.55 -0.93; H -1.49 1.18 -0.78; H -1.89 -0.37 1.02; H 2.02 -0.82 0.69; H 2.45 1.17 -0.42; H 0.87 2.32 1.34; C 0.38 -2.60 1.31; H -0.41 0.62 -2.84; C 0.58 2.60 -1.36; C -1.70 2.23 -1.04; C -2.79 -0.99 0.76; C -2.97 -0.91 -0.77; C 2.66 -1.72 0.71; H 0.25 -2.30 2.35; H -1.46 2.95 1.04; C -1.24 3.26 0.01; C -0.73 2.63 -2.20; C 1.78 -2.95 0.89; C 0.29 3.55 -0.25; C 1.23 3.26 0.90; C -2.60 -2.02 -1.46"}, "hops": [{"top_eV": 2.06, "neighbours_at_the_top_Å": "H 1.88, H 2.03", "next_site_eV": 1.21, "neighbours_there_Å": "C 2.12, C 2.18, C 2.21, C 2.34", "guest_moves_Å": 6.3, "film's_largest_move_Å": 0.2, "lesser_sites_passed": 1}, {"top_eV": 2.09, "neighbours_at_the_top_Å": "H 1.87, H 1.89, H 2.05, H 2.18", "next_site_eV": 1.26, "neighbours_there_Å": "C 1.96, H 1.98", "guest_moves_Å": 5.1, "film's_largest_move_Å": 0.3, "lesser_sites_passed": 1}, {"top_eV": 1.44, "neighbours_at_the_top_Å": "H 1.87, C 1.95, C 2.10", "next_site_eV": 0.86, "neighbours_there_Å": "C 1.98, C 2.06, C 2.14", "guest_moves_Å": 2.2, "film's_largest_move_Å": 0.8}], "film's_bonds_changed_at_the_end": "none", "lasting_change_in_the_film_eV": 0.0}}}, "run_times": ["further relaxations at one charge, in r²SCAN at the searches' cutoff, in our DFT code, 2 runs (151 atoms): 126 to 127 s each on one H200.", "a stretch of the search for hops, in r²SCAN at the searches' cutoff, in our DFT code, 2 runs (151 atoms): 791 to 1,322 s each on one H200.", "single points in r²SCAN, with the search for lower states, in our DFT code, 5 runs (150 to 151 atoms): 121 to 670 s each on 8 vCPUs (AMD EPYC, Intel Xeon).", "single points in r²SCAN, then r²SCAN+rVV10, then PBEsol, with the search for lower states, in our DFT code, 5 runs (151 atoms): 133 to 369 s each on 8 vCPUs (AMD EPYC).", "single points in HSE06, then DD-PBE0, with the search for lower states, in our DFT code, 5 runs (151 atoms): 20 to 34 s each on one H200.", "relaxations of the film with the guest taken out, in r²SCAN at the searches' cutoff, in our DFT code, 2 runs (150 atoms): 182 to 215 s each on 4 vCPUs (AMD EPYC)."]}